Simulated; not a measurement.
{"title": "The resistivity that dilute C adds to Ta", "method": "Plane-wave PAW DFT in our DFT code, at 570 eV with a Fermi–Dirac smearing of 0.1 eV. In a small cell of 64 sites, r²SCAN relaxed each defect from one or more shaken starts with no symmetry, and the lowest end was searched for lower electronic and magnetic states in each functional but LAK, which is run without spin, and only where r²SCAN finds no moment. A moment that gains under 0.01 eV is dropped. That form, and up to two within 0.2 eV of it, were then relaxed with their symmetry held in a large cell of 216 sites at the crystal's own lattice, which chose between them. The resistivity is that of a lone defect in the infinite metal, to all orders in the large cell's self-consistent potential (on 3×3×3 k-points), and is averaged over its equivalent sites and orientations. One at.% is one defect for each 100 of the crystal's atoms. At the Ta site, a separate search in that small cell began with the guest in holes beside the empty site. A few of its lowest new ends were further starts, and were ranked in the large cell too. One is taken if it's lower by about 0.02 eV or more. At the Ta site, that search had one more start, which was modelled on the lowest form of a wider search of ours, in which learned potentials proposed forms and VASP relaxed them. At the Ta site, a lower form of another sort, with the guest well off that site or a host atom off its own, is given separately, as a pair. Its gain is from the final runs, while the energies of the next lowest ends are the relaxations', so the two can differ. PBEsol, RPBE and LAK take the same structure, scaled to their own volume of the crystal. It's the cold, dilute limit, with no phonons, clusters or Kondo effect, and with no spin–orbit coupling unless that is named.", "our tests": "In our r²SCAN tests on about ten symmetric defects in six good metals, a denser mesh or a smearing of 0.04 eV changed the resistivity by at most 2%, and a cell of half the size by at most 4% (or 5% for one very weak scatterer). On 28 impurities' places, about twice as many fresh starts of the same kinds found nothing lower by more than about 0.01 eV, but other kinds of start often did. The functionals' spread is no bound on the error. Every guest between the sites also had a separate search, which began with it in a host atom's place. That found a lower form for about one in twelve, all in compounds, and their records give that form or tell of it. About half of all the guests between the sites also had a wider search in VASP, which led to a form lower than ours for about 4% of them, so some of the rest probably have one too. Where H, B, C, N, O, F, P, S, Cl or Ar stands for a host atom, it was also searched from farther off that site. That found a lower form or pair at about one site in five, as their records say. Other guests had that search only in a few roomy hosts. About 600 of the searched sites also had a wider search in VASP, which led to a still lower form or pair at about 4% of them, so some of the rest probably have one too.", "lab check": "This method passed its lab check on elemental metals. The main method differed from the measured residual resistivities of 67 solutes and vacancies, in 12 elemental metals, by 30% on average, where our limit for passing is 35%. The 6 vacancies were off by a factor of 1.6 on average (5 too high), and the 12 solutes in cobalt by a factor of 1.6 on average (11 too low). The worst was a magnetic solute, too low by a factor of 4.9 in r²SCAN, but within a quarter in three other functionals. The main method differed from 6 less certain values, among them Ru's only two, by a factor of 2.3 on average. We found no measurement for Rh, Ir or a compound.", "host": {"formula": "Ta", "structure": "bcc", "space group": "Im-3m (229)", "a, b and c in r²SCAN, Å": [3.305, 3.305, 3.305]}, "defects": [{"defect": "C between the sites", "the added resistivity in the dilute limit, in µΩ·cm per at.%, as a mean over directions": {"r²SCAN": 5.18, "PBEsol": 4.81, "RPBE": 5.07, "LAK": 5.81}, "the methods' range, as % of their mean": 19, "that resistivity from the small cell, in r²SCAN": {"relaxed": 5.76, "relaxed, with spin–orbit coupling": 5.96}, "the relaxed defect, in r²SCAN": {"nearest atoms' distances from it, Å (and those of their sites in the perfect crystal)": ["2 Ta at 2.05 (1.65)", "4 Ta at 2.22 (2.34)"], "largest move of a host atom, Å": 0.4, "swelling of the crystal at a fixed number of sites, Å³, from the stress": 8.5, "Bader charge, e": -2.04}, "search": {"starts": 4, "of which ended in this form": 4}}, {"defect": "C beside a vacancy on the Ta site", "the added resistivity in the dilute limit, in µΩ·cm per at.%, as a mean over directions": {"r²SCAN": 8.78, "PBEsol": 8.18, "RPBE": 8.69, "LAK": 10.1}, "the methods' range, as % of their mean": 21, "that resistivity from the small cell, in r²SCAN": {"relaxed": 9.05, "with the host's atoms left on their sites": 6.13, "relaxed, with spin–orbit coupling": 9.26}, "the relaxed defect, in r²SCAN": {"nearest atoms' distances from it, Å (and those of their sites in the perfect crystal)": ["4 Ta at 2.14 (2.34)", "1 Ta at 2.18 (1.82)"], "largest move of a host atom, Å": 0.36, "distance from the site's middle, Å": 1.49, "swelling of the crystal at a fixed number of sites, Å³, from the stress": -1.8, "Bader charge, e": -1.83}, "search": {"starts": 4, "of which ended in this form": 4}, "doubts": ["Some of these results are doubtful; see the notes after them."], "notes_on_the_results": {"doubts": ["In r²SCAN it's only metastable, since the same atoms are 0.47 eV lower as a pair: C in a hole 3.9 Å from a vacancy on the Ta site."]}}], "lower pairs": [{"defect": "C in a hole 3.9 Å from a vacancy on the Ta site", "the added resistivity in the dilute limit, in µΩ·cm per at.%, as a mean over directions": {"r²SCAN": 10.6, "PBEsol": 9.86, "RPBE": 10.4, "LAK": 12.0}, "the methods' range, as % of their mean": 20, "its energy less that of C beside a vacancy on the Ta site, which has the same atoms, eV": {"r²SCAN": -0.47, "PBEsol": -0.4, "RPBE": -0.4}, "that resistivity from the small cell, in r²SCAN": {"relaxed": 11.0, "with the host's atoms left on their sites": 7.1, "relaxed, with spin–orbit coupling": 11.3}, "the relaxed defect, in r²SCAN": {"nearest atoms' distances from it, Å (and those of their sites in the perfect crystal)": ["1 Ta at 2.08 (1.55)", "1 Ta at 2.09 (1.76)", "1 Ta at 2.19 (2.37)", "2 Ta at 2.22 (2.34)", "1 Ta at 2.23 (2.31)"], "largest move of a host atom, Å": 0.62, "distance from the site's middle, Å": 3.94, "swelling of the crystal at a fixed number of sites, Å³, from the stress": -1.2, "Bader charge, e": -2.02}, "search": {"starts": 5, "of which ended in this form": 1, "next lowest ends, in r²SCAN": [{"eV higher, in the large cell": 0.44, "nearest atoms": {"Ta": 5}, "shortest distance, Å": 2.14}]}}], "where it sits": {"about": "Each place's energy over the lowest one's, in eV, with any host atom that it replaces returned to the crystal. Vibrations are left out, and this doesn't say how much dissolves.", "between the sites": {"r²SCAN": 0.0, "PBEsol": 0.0, "RPBE": 0.0}, "beside a vacancy on the Ta site": {"r²SCAN": 3.14, "PBEsol": 3.09, "RPBE": 2.88}, "in a hole 3.9 Å from a vacancy on the Ta site": {"r²SCAN": 2.67, "PBEsol": 2.69, "RPBE": 2.47}}, "series": ["The resistivity of C between the sites in conductors for wiring", "The resistivity of foreign atoms between the sites of Ta", "The resistivity of C in place of an atom in conductors for wiring", "The resistivity of foreign atoms on the Ta site of Ta", "The resistivity of C paired with a vacancy or a displaced atom in conductors for wiring"], "structures, in r²SCAN": {"crystal": {"primitive vectors, Å": [[-1.6527, 1.6527, 1.6527], [1.6527, -1.6527, 1.6527], [1.6527, 1.6527, -1.6527]], "atoms, Å": ["Ta 0 0 0"], "supercell, in primitive vectors": [[6, 0, 0], [0, 6, 0], [0, 0, 6]]}, "C between the sites": {"place in the crystal, Å": [1.653, 1.653, 0.0], "nearest atoms, from there": ["C 0 0 0", "Ta 0 0 -2.052", "Ta 0 0 2.052", "Ta -1.572 -1.572 0", "Ta 1.572 -1.572 0", "Ta -1.572 1.572 0", "Ta 1.572 1.572 0", "Ta 0 -3.299 1.683", "Ta 3.299 0 -1.683", "Ta -3.299 0 -1.683", "Ta -3.299 0 1.683", "Ta 0 3.299 -1.683", "Ta 3.299 0 1.683", "Ta 0 3.299 1.683", "Ta 0 -3.299 -1.683", "Ta 1.701 1.701 -3.39", "Ta -1.701 1.701 -3.39", "Ta -1.701 -1.701 3.39", "Ta 1.701 -1.701 3.39", "Ta -1.701 1.701 3.39", "Ta 1.701 1.701 3.39", "Ta 1.701 -1.701 -3.39", "Ta -1.701 -1.701 -3.39"]}, "C beside a vacancy on the Ta site": {"place in the crystal, Å": [0.0, 0.0, 0.0], "nearest atoms, from there": ["C 0 1.487 0", "Ta 1.514 1.579 -1.514", "Ta -1.514 1.579 -1.514", "Ta -1.514 1.579 1.514", "Ta 1.514 1.579 1.514", "Ta -1.598 -1.638 1.598", "Ta 1.598 -1.638 1.598", "Ta 1.598 -1.638 -1.598", "Ta -1.598 -1.638 -1.598", "Ta 3.376 -0.012 0", "Ta -3.376 -0.012 0", "Ta 0 -0.012 3.376", "Ta 0 -0.012 -3.376", "Ta 0 -3.399 0", "Ta 0 3.667 0", "Ta -3.276 -0.019 3.276", "Ta 3.276 -0.019 3.276", "Ta 3.276 -0.019 -3.276", "Ta -3.276 -0.019 -3.276", "Ta 0 -3.297 3.286", "Ta 0 -3.297 -3.286", "Ta 3.286 -3.297 0", "Ta -3.286 -3.297 0", "Ta 0 3.307 -3.29", "Ta 3.29 3.307 0", "Ta -3.29 3.307 0", "Ta 0 3.307 3.29"]}, "C in a hole 3.9 Å from a vacancy on the Ta site": {"place of the site that lost its atom, Å": [0.0, 0.0, 0.0], "nearest atoms, from there": ["Ta 1.147 1.403 1.403", "Ta 1.559 -1.534 -1.534", "Ta -1.568 -1.536 1.561", "Ta -1.568 1.561 -1.536", "Ta -1.578 -1.557 -1.557", "Ta 1.572 1.594 -1.621", "Ta 1.572 -1.621 1.594", "Ta -1.735 1.606 1.606", "Ta -0.002 -3.375 0.01", "Ta -0.002 0.01 -3.375", "Ta -0.069 3.414 -0.03", "Ta -0.069 -0.03 3.414", "Ta 3.415 0.061 0.061", "Ta -3.422 0 0", "C 3.2 1.631 1.631", "Ta 3.276 3.2 0.058", "Ta 3.276 0.058 3.2", "Ta 0 -3.264 -3.264", "Ta -0.065 3.278 3.278", "Ta 3.292 -0.004 -3.266", "Ta 3.292 -3.266 -0.004", "Ta -3.284 0.006 -3.278", "Ta -3.284 -3.278 0.006", "Ta -0.016 -3.285 3.287", "Ta -0.016 3.287 -3.285", "Ta -3.327 -0.015 3.307", "Ta -3.327 3.307 -0.015", "Ta 3.238 3.18 3.18", "Ta 5.293 1.651 1.651"]}}, "run_times": ["r²SCAN relaxation of the perfect crystal in our DFT code (1 atoms): 8 s on 8 vCPUs (AMD EPYC).", "r²SCAN relaxations from several starts, without symmetry, in our DFT code, 3 runs (64 to 65 atoms): 1,175 to 3,105 s each on 16 vCPUs (AMD EPYC, Intel Xeon, Intel Xeon 6975P-C).", "r²SCAN search for lower electronic states in our DFT code, in which at least one calculation stopped for want of memory: 1,557 s on 16 vCPUs (AMD EPYC).", "r²SCAN search for lower electronic states in our DFT code (65 atoms): 77 s on one H100.", "PBEsol stresses of the perfect crystal, for its volume, in our DFT code (1 atoms): 8 s on 8 vCPUs (AMD EPYC).", "PBEsol search for lower electronic states in our DFT code, 3 runs (64 to 65 atoms): 331 to 642 s each on 16 vCPUs (AMD EPYC, Intel Xeon).", "RPBE stresses of the perfect crystal, for its volume, in our DFT code (1 atoms): 8 s on 8 vCPUs (AMD EPYC).", "RPBE search for lower electronic states in our DFT code, in which at least one calculation stopped for want of memory: 1,011 s on 16 vCPUs (Intel Xeon).", "RPBE search for lower electronic states in our DFT code (65 atoms): 48 s on one H100.", "r²SCAN relaxation in our DFT code, in which at least one calculation stopped for want of memory, 3 runs: 99 to 1,310 s each on 16 vCPUs (AMD EPYC, Intel Xeon 6975P-C).", "r²SCAN relaxation in our DFT code, 3 runs (216 to 217 atoms): 25 to 42 s each on one H100.", "r²SCAN residual resistivity in our DFT code, in which at least one calculation stopped for want of memory, 3 runs: 324 to 610 s each on 16 vCPUs (AMD EPYC, Intel Xeon, Intel Xeon 6975P-C).", "r²SCAN residual resistivity in our DFT code, 3 runs (216 to 217 atoms): 36 to 53 s each on one H100.", "PBEsol residual resistivity in our DFT code, in which at least one calculation stopped for want of memory, 3 runs: 181 to 444 s each on 16 vCPUs (AMD EPYC, AMD EPYC 9755, Intel Xeon).", "PBEsol residual resistivity in our DFT code, 3 runs (216 to 217 atoms): 30 to 45 s each on one H100.", "RPBE residual resistivity in our DFT code, in which at least one calculation stopped for want of memory, 3 runs: 67 to 399 s each on 16 vCPUs (AMD EPYC, Intel Xeon, Intel Xeon 6975P-C).", "RPBE residual resistivity in our DFT code, 3 runs (216 to 217 atoms): 36 to 39 s each on one H100.", "LAK stresses of the perfect crystal, for its volume, in our DFT code (1 atoms): 8 s on 8 vCPUs (AMD EPYC).", "LAK residual resistivity in our DFT code, in which at least one calculation stopped for want of memory, 3 runs: 201 to 378 s each on 16 vCPUs (AMD EPYC, Intel Xeon).", "LAK residual resistivity in our DFT code, 3 runs (216 to 217 atoms): 43 to 51 s each on one H100.", "r²SCAN residual resistivity in our DFT code, 5 runs (64 to 65 atoms): 133 to 412 s each on 16 vCPUs (AMD EPYC, AMD EPYC 9755, AMD EPYC 9R45, Intel Xeon 6975P-C).", "r²SCAN+SOC residual resistivity in our DFT code, in which at least one calculation stopped for want of memory, 3 runs: 116 to 477 s each on 16 vCPUs (AMD EPYC, Intel Xeon, Intel Xeon 6975P-C).", "r²SCAN+SOC residual resistivity in our DFT code, 3 runs (64 to 65 atoms): 38 to 54 s each on one H100.", "r²SCAN single point on the perfect supercell in our DFT code, 2 runs (64 to 216 atoms): 75 to 133 s each on 16 vCPUs (AMD EPYC, Intel Xeon).", "PBEsol single point on the perfect supercell in our DFT code (216 atoms): 105 s on 16 vCPUs (AMD EPYC).", "RPBE single point on the perfect supercell in our DFT code (216 atoms): 124 s on 16 vCPUs (AMD EPYC).", "r²SCAN stresses of the perfect crystal, for its volume, in our DFT code (1 atoms): 9 s on 8 vCPUs (AMD EPYC).", "r²SCAN search for lower electronic states in our DFT code, 2 runs (64 atoms): 1,178 to 1,636 s each on 16 vCPUs (AMD EPYC, Intel Xeon).", "RPBE search for lower electronic states in our DFT code, 2 runs (64 atoms): 646 to 674 s each on 16 vCPUs (AMD EPYC, Intel Xeon 6975P-C)."]}